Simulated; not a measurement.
{"formula": "Fe3B7O13I", "space_group": "F-43c", "property": "Bader charges", "method": {"name": "r²SCAN+U (U = 2.5 eV on Fe), with Bader's analysis of the density", "program": "our DFT code", "known_error": "In our tests on over 100 crystals, our DFT code's and VASP's mean charges of an element differed by 0.01 e in the median, and by about 0.3 e at most, in perchlorates, where our DFT code's match a calculation with all the electrons."}, "notes": ["Sites are numbered by element in the order of the structure's list, and are given only where an element's atoms differ by 0.05 e or more.", "A Bader charge is not an oxidation state: in a salt it's usually smaller, and in an alloy it also counts how the atoms share the space.", "Our own script averages the atoms' charges, and gives any maximum of the density on a bond between two like atoms of a non-metal or metalloid to those atoms.", "The values leave out spin–orbit coupling.", "The remaining notes are on the crystal's structure and ground state.", "A real form can lie above another if it is made at high pressure or temperature. DFT can also misrank two forms, as r²SCAN puts rutile above anatase, and hcp Co above bcc.", "In our tests on oxides, the gap in r²SCAN with a U missed measured ones by 0.5 eV on average, and was about as often too wide as too narrow.", "r²SCAN+U can choose the wrong magnetic order, or give one to a crystal that really has none."], "caution": "The crystal's structure or ground state is in some doubt; see the notes after the results.", "structure": {"cell": {"a": 12.215}, "sites": [["Fe", "24c", 0, 0.25, 0.25], ["B", "24d", 0.25, 0, 0], ["B", "32e", 0.0797, 0.0797, 0.0797], ["O", "8a", 0, 0, 0], ["O", "96h", 0.0202, 0.0953, 0.1796], ["I", "8b", 0.25, 0.25, 0.25]], "relaxed_in": "r²SCAN+U (U = 2.5 eV on Fe)", "starting_structure": "a calculated one from the Materials Project"}, "values": {"mean_charges_e": {"Fe": 1.46, "B": 2.43, "O": -1.6, "I": -0.59}, "charges_of_unlike_sites_e": {"O1": -1.55, "O2": -1.61}, "mean_basin_volumes_Å3": {"Fe": 10.9, "B": 1.2, "O": 11.6, "I": 35.9}}, "ground_state": {"method": "r²SCAN+U", "program": "our DFT code", "energy_above_hull_meV_per_atom": 6, "magnetic_order": "antiferromagnetic"}, "notes_on_the_results": {"notes": ["The remaining notes are on the crystal's structure and ground state.", "The crystal lies 6 meV per atom above another structure of this formula, one from the Materials Project in space group R3c."]}, "run_times": {"this_property": ["Our DFT code, r²SCAN+U single point with Bader charges (48 atoms, 5×5×5 k-mesh, spin-polarised): 2.9 min on 16 vCPUs (AMD EPYC)."]}}